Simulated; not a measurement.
{"formula": "NaSr2GaP3", "space_group": "C2/m", "property": "electric field gradients and quadrupole couplings", "method": {"name": "r²SCAN", "program": "dft", "known_error": "In our tests on 74 crystals, 83 quadrupole couplings of various elements lay typically 10% from the measured ones, and within 25% four times in five, though small ones can be far off."}, "notes": ["The gradients are for atoms at rest. Vzz is the tensor's principal value of largest size. A coupling is the size of eQVzz/h, for the isotope's tabulated quadrupole moment Q (Stone, IAEA, INDC(NDS)-0833, 2021). A site's number counts its element's sites in the structure's order."], "caution": "Some of these results are doubtful; see the notes after them.", "structure": {"cell": {"a": 13.446, "b": 9.036, "c": 11.537, "beta": 106.38}, "sites": [["Na", "4g", 0, 0.206, 0], ["Na", "4i", 0.1464, 0, 0.2301], ["Sr", "4e", 0.25, 0.25, 0], ["Sr", "4f", 0.25, 0.25, 0.5], ["Sr", "8j", 0.029, 0.2765, 0.6857], ["Ga", "4i", 0.1932, 0, 0.7305], ["Ga", "4i", 0.4086, 0, 0.8803], ["P", "4i", 0.0856, 0, 0.5094], ["P", "4i", 0.0879, 0, 0.8646], ["P", "4i", 0.4102, 0, 0.0944], ["P", "4i", 0.4128, 0, 0.487], ["P", "8j", 0.185, 0.2958, 0.2297]], "relaxed_in": "r²SCAN", "starting_structure": "a guess, made by putting other elements into another crystal's structure, and relaxing or resizing it with learned potentials"}, "values": {"sites": {"Na1": {"Vzz_1e21_V_per_m2": 0.84, "asymmetry": 0.69, "isotope": "23Na", "quadrupole_coupling_size_MHz": 2.12, "highest_NQR_line_MHz": 1.14}, "Na2": {"Vzz_1e21_V_per_m2": -1.74, "asymmetry": 0.89, "isotope": "23Na", "quadrupole_coupling_size_MHz": 4.37, "highest_NQR_line_MHz": 2.46}, "Sr1": {"Vzz_1e21_V_per_m2": -3.98, "asymmetry": 0.34, "isotope": "87Sr", "quadrupole_coupling_size_MHz": 29.3, "highest_NQR_line_MHz": 4.84}, "Sr2": {"Vzz_1e21_V_per_m2": 5.43, "asymmetry": 0.76, "isotope": "87Sr", "quadrupole_coupling_size_MHz": 40.1, "highest_NQR_line_MHz": 6.36}, "Sr3": {"Vzz_1e21_V_per_m2": -5.84, "asymmetry": 0.21, "isotope": "87Sr", "quadrupole_coupling_size_MHz": 43.1, "highest_NQR_line_MHz": 7.15}, "Ga1": {"Vzz_1e21_V_per_m2": 4.1, "asymmetry": 0.72, "Vzz_axis": "towards a neighbouring P", "isotope": "69Ga", "quadrupole_coupling_size_MHz": 16.9, "highest_NQR_line_MHz": 9.18}, "Ga2": {"Vzz_1e21_V_per_m2": 2.58, "asymmetry": 0.27, "Vzz_axis": "along c (towards a neighbouring P)", "isotope": "69Ga", "quadrupole_coupling_size_MHz": 10.7, "highest_NQR_line_MHz": 5.4}, "P1": {"Vzz_1e21_V_per_m2": 9.56, "asymmetry": 0.86}, "P2": {"Vzz_1e21_V_per_m2": 6.42, "asymmetry": 0.09}, "P3": {"Vzz_1e21_V_per_m2": -4.84, "asymmetry": 0.38}, "P4": {"Vzz_1e21_V_per_m2": 11.8, "asymmetry": 0.02}, "P5": {"Vzz_1e21_V_per_m2": -6.79, "asymmetry": 0.42}}}, "ground_state": {"method": "r²SCAN", "program": "dft", "energy_above_hull_meV_per_atom": 0, "magnetic_order": "none"}, "notes_on_the_results": {"notes": ["By Löwdin's projections, Ga1's p orbital along the axis of Vzz holds 0.61 electrons, and the two across it 0.65 each on average; Ga2's p orbital along the axis of Vzz holds 0.63 electrons, and the two across it 0.66 each on average. These counts move charge from anions to cations, so they compare only between sites with like neighbours, and to about 0.03 electron. In our tests an imbalance of under 0.2 electron followed the gradient poorly.", "Where the asymmetry is near 1, Vzz's sign and axis say little.", "The remaining notes are on the crystal's structure and ground state.", "At its size, the gap in r²SCAN is typically 20 to 40% too narrow, by our tests, and can be under half the real one."]}, "run_times": {"this_property": ["r²SCAN single point with electric field gradients (28 atoms, 72 k-points): 12 s on 16 vCPUs (Intel Xeon).", "r²SCAN single point (28 atoms, 72 k-points): 29 s on 16 vCPUs (Intel Xeon).", "Together these used 11 vCPU-minutes."]}}